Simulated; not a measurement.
{"property": "capture of carriers at a defect's level", "host": "β-Si₃N₄", "formula": "Si3N4", "space_group": "P6_3/m", "defect": "Tc on a site of Si", "symbol": "Tc_Si", "level": "(-2/-3)", "method": "Every value is calculated by DFT, and not measured, in our plane-wave PAW DFT code. Each is under its method's name: the screened hybrid HSE06; DD-r²SCAN, which is r²SCAN with a share of 1/ε∞ = 0.248 of unscreened exact exchange; the middle-range hybrid HISS; or plain r²SCAN, whose gap is too narrow. The cell has 168 sites, on r²SCAN's lattice, with one mean-value k-point and smooth cutoffs centred on 480 eV (HSE06 and HISS) and 510 eV (DD-r²SCAN and r²SCAN). Each charge's start came from a search of many sites, shapes and spins in r²SCAN and HSE06. HSE06 relaxed those starts. To find two states that a downhill path joins, one charge's structure is then given the other charge and relaxed. Each method relaxed both states at those spins, and followed each along the line through the minima, with closed shells kept unpolarised. Lower electronic states were searched for at both minima's structures, and not at the other points. The points take a looser SCF tolerance than the default, which moved a test's energy by under 0.2 meV. Where the carrier leaves its orbital on the defect, the difference of the two curves is extended as a straight line. Levels have Kumagai and Oba's correction (Phys. Rev. B 89, 195205), and count from that method's own band edges. The ions beyond the cell are added, as a second vibration that a point charge displaces, to the relaxation energies, Huang–Rhys factors, light, barriers and cross-sections. Cross-sections follow Alkauskas, Yan and Van de Walle (Phys. Rev. B 90, 075202), on each method's anharmonic curves. All take HSE06's electron–phonon coupling with the bands within 26 meV of the edge, uncorrected for the cell's charge, and a point charge's Sommerfeld factor at HSE06's harmonic mean mass. That analysis is by our own code. There is no spin–orbit coupling, dispersion term, vibrational entropy or narrowing of the gap by vibrations.", "lab_check": {"result": "This kind missed most of the marks that were set before it was compared with measurements. Only its levels passed. The figures are HSE06's, mostly for Si, Ge and GaN, and no gate oxide or silicon nitride was checked.", "levels": "Passed in HSE06 and DD-r²SCAN, and missed in the other two. 55 of 57 were found, and missed by 0.13 eV on average (10% of the gap), and by up to 0.67. DD-r²SCAN's missed by 0.13, HISS's by 0.18 and r²SCAN's by 0.28. Differences within a host missed by 0.14 eV, which is 90% of their mean size, though those over 0.2 eV had the right sign in 93% of pairs. The only three in oxides (Ga₂O₃ and ZnO) were all about 0.4 eV too shallow (34 to 71% of their depth). HSE06's gaps of GaN and AlN are 8% too narrow, and the other hybrids' 5 to 16% too wide. Oxides' gaps may be further off.", "relaxation_energies": "Missed. 20 were too large by 0.17 eV on average (53% of the measured mean), as an offset and not a factor, and the other hybrids' were larger still. In GaN about 0.07 eV of that comes from how the measured ones are defined. Changes within a host were good to 28%, and those over 0.1 eV had the right sign in 96% of pairs. Ten phonon energies were 37% too low, largely as they leave out the ions beyond the cell.", "light": "Missed. All 16 energies were too low, by 0.45 eV on average (17%; DD-r²SCAN's missed by 12% and HISS's by 11%) and by up to 1.3 in ZnO, though changes over 0.2 eV within a host all had the right sign. Ten widths in GaN were within 11% on average, but their order was unreliable.", "cross_sections": "Missed badly. 30 of 44 got a value. The 16 that release under three times their relaxation energy were off by a median factor of 10, and by up to 10⁵. The other 14 were off by a median factor of about 6,000, and by up to 10¹⁰ or more, nearly all too low, as were all 7 at attractive centres.", "barriers": "Missed. The cross-sections' own had a value for only 11, which missed by 0.02 eV on average, or as much as their size. Of the 16 classical barriers on the curves, 8 were under 0.1 eV, and the rest were 0.12 to 2.3 eV. So a high barrier or a small cross-section here doesn't show that the real capture is slow."}, "known_error": "A random sample, of 69 levels of 25 defects, was repeated in HSE06 in a cell about twice as large, at one k-point. In gaps over 2 eV the levels moved by 0.3% of the gap on average, the relaxation energies by 1.5% of their mean and the barriers by 5% of theirs. In narrower gaps those were 1.3%, 7% and 27%, the last mostly in a few cases. Cross-sections typically moved under twofold, but at worst by over 10⁵ (in Ge). By the later, fuller set of those repeats, about one in nine distances between the minima, and one in seven Huang–Rhys factors, moved by 10% or more. Searching 26 crossings in all coordinates changed their barriers by about 20% of their mean, and lowered 5 by over 0.1 eV. In a small cell, VASP's HSE06 repeated 172 sums of the two relaxation energies to 0.3% of their mean in the wider gaps, and to 0.5% in the narrower. In one more it ended in another electronic state, and was 55% higher. A barrier that rests on an extended curve is rough. Searching 47 defects again, with three times the random moves, found a state that was over 0.1 eV lower at 5 of their 154 stable charges (3%), all in oxides.", "definitions": "Q is the mass-weighted distance along the straight line from the higher charge's minimum (x = 0) to the lower's (x = 1). A charge's relaxation energy is its energy at the other's structure above its own minimum. Its phonon energy is from the cell's curvature along Q about that minimum, and its Huang–Rhys factor counts the phonons in its relaxation. A barrier on the curves is the least classical energy at which the two states meet, with the carrier at its band's edge. Tunnelling or a crossing off the line can make a real activation energy far lower, and a repulsive centre's field adds to it. Marcus's is (released − λ)²/4λ, for the mean relaxation energy λ, where the two are within twofold. A capture is inverted if it releases more than the final charge's relaxation energy. Light's energies are vertical ones, between the level and that band's edge. They're given where they lie in the gap and both charges keep the carrier on the defect, and don't show that it glows. A width is at half height, for a Gaussian. It takes one vibration along the line for all those in the cell, and so is narrower than they would give wherever soft and stiff ones both take part. A cross-section is for direct capture by many phonons alone, into one final structure, and is the coefficient over √(3kT/m), with the density-of-states mass. It leaves out capture through excited or hydrogen-like states, other vibrations, Auger capture and light, so a real one can be far larger. The carrier is taken to be in its band, though many oxides trap holes by themselves. A host's atom between the sites, with an empty site beside it, has sometimes just swung aside by about 1 Å, with its bonds whole. A small v is a vacancy.", "notes_with_values_in_HSE06_unless_they_name_another_method": ["Some of these results are doubtful; see the notes after them."], "band_gap_eV": {"HSE06": 5.77, "DD-r²SCAN": 6.95, "HISS": 6.62, "r²SCAN": 4.99}, "level_above_valence_band_eV": {"HSE06": 3.38, "DD-r²SCAN": 4.01, "HISS": 3.93, "r²SCAN": 2.88}, "distance_between_the_minima_u½Å": {"HSE06": 1.81, "DD-r²SCAN": 1.73, "HISS": 1.6, "r²SCAN": 1.89}, "longest_move_of_an_atom_Å": {"HSE06": 0.15, "DD-r²SCAN": 0.14, "HISS": 0.13, "r²SCAN": 0.15}, "part_of_each_relaxation_energy_from_ions_beyond_the_cell_eV": 0.21, "states": [{"charge": -2, "net_spin_μB": 1, "structure_in_HSE06": "One N lies between the sites, with 1 Tc at 1.62 Å, 4 Si at 2.46 to 3.11 Å and 7 N at 2.64 to 3.12 Å. One Tc lies 0.85 Å from a 4-fold site of Si, with 4 N at 1.62 to 2.42 Å and 2 Si at 2.41 to 2.46 Å. A 3-fold site of N is empty, 1.91 Å from the N and 1.16 Å from the Tc. Those two atoms are 1.62 Å apart. Only an atom's twelve nearest neighbours are counted, and others may be as near as the last.", "relaxation_energy_eV": {"HSE06": 0.76, "DD-r²SCAN": 0.78, "HISS": 0.78, "r²SCAN": 0.74}, "phonon_energy_meV": {"HSE06": 37, "DD-r²SCAN": 40, "HISS": 43, "r²SCAN": 35}, "Huang_Rhys_factor": {"HSE06": 16.0, "DD-r²SCAN": 16.0, "HISS": 15.0, "r²SCAN": 17.0}}, {"charge": -3, "net_spin_μB": 0, "structure_in_HSE06": "One N lies between the sites, with 1 Tc at 1.63 Å, 3 Si at 2.37 to 2.69 Å and 6 N at 2.67 to 2.92 Å. One Tc lies 0.87 Å from a 4-fold site of Si, with 4 N at 1.63 to 2.40 Å and 2 Si at 2.31 to 2.34 Å. A 3-fold site of N is empty, 1.81 Å from the N and 1.02 Å from the Tc. Those two atoms are 1.63 Å apart.", "relaxation_energy_eV": {"HSE06": 0.77, "DD-r²SCAN": 0.78, "HISS": 0.76, "r²SCAN": 0.77}, "phonon_energy_meV": {"HSE06": 39, "DD-r²SCAN": 41, "HISS": 44, "r²SCAN": 38}, "Huang_Rhys_factor": {"HSE06": 16.0, "DD-r²SCAN": 15.0, "HISS": 14.0, "r²SCAN": 17.0}}], "electron_capture": {"reaction": "Tc_Si(-2) + e⁻ → Tc_Si(-3)", "centre": "repulsive", "energy_released_eV": {"HSE06": 2.39, "DD-r²SCAN": 2.94, "HISS": 2.7, "r²SCAN": 2.11}, "Marcus's_barrier_eV": {"HSE06": 0.87, "DD-r²SCAN": 1.49, "HISS": 1.22, "r²SCAN": 0.6}, "emitted_light_eV": {"HSE06": 1.62, "DD-r²SCAN": 2.16, "HISS": 1.94, "r²SCAN": 1.34}, "its_width_at_0_K_eV": {"HSE06": 0.51, "DD-r²SCAN": 0.52, "HISS": 0.52, "r²SCAN": 0.51}, "absorbed_light_that_frees_the_carrier_eV": {"HSE06": 3.14, "DD-r²SCAN": 3.72, "HISS": 3.47, "r²SCAN": 2.85}, "doubts_on_the_cross_section": "In HSE06 the capture releases over three times its relaxation energy, where one vibration gives far too little, and other routes usually take over. A point charge overstates the repulsion of so heavy or weakly screened a carrier.", "direct_multiphonon_cross_section_at_300_K_cm²": {"HSE06": "under 1e-24", "DD-r²SCAN": "under 1e-24", "HISS": "under 1e-24", "r²SCAN": "under 1e-24"}, "in_HSE06": {"coupling_eV_per_u½Å": 0.0065, "coupling_taken_at": "Tc_Si(-3)", "Sommerfeld_factor_at_300_K": 1.1e-05}}, "hole_capture": {"reaction": "Tc_Si(-3) + h⁺ → Tc_Si(-2)", "centre": "attractive", "energy_released_eV": {"HSE06": 3.38, "DD-r²SCAN": 4.01, "HISS": 3.93, "r²SCAN": 2.88}, "barrier_rests_on_an_extended_curve_in": "HSE06, DD-r²SCAN, HISS and r²SCAN", "barrier_on_the_curves_eV": {"HSE06": "over 2.5", "DD-r²SCAN": "over 2.5", "HISS": "over 2.5"}, "Marcus's_barrier_eV": {"HSE06": 2.25, "DD-r²SCAN": "over 2.5", "HISS": "over 2.5", "r²SCAN": 1.49}, "emitted_light_eV": {"HSE06": 2.63, "DD-r²SCAN": 3.23, "HISS": 3.15, "r²SCAN": 2.14}, "its_width_at_0_K_eV": {"HSE06": 0.51, "DD-r²SCAN": 0.53, "HISS": 0.54, "r²SCAN": 0.5}, "absorbed_light_that_frees_the_carrier_eV": {"HSE06": 4.15, "DD-r²SCAN": 4.79, "HISS": 4.68, "r²SCAN": 3.65}, "doubts_on_the_cross_section": "In HSE06 the capture releases over three times its relaxation energy, where one vibration gives far too little, and other routes usually take over. An attractive centre often captures much faster through its hydrogen-like states.", "direct_multiphonon_cross_section_at_300_K_cm²": {"HSE06": "under 1e-24", "DD-r²SCAN": "under 1e-24", "HISS": "under 1e-24", "r²SCAN": 1.3e-22}, "in_HSE06": {"coupling_eV_per_u½Å": 0.049, "coupling_taken_at": "Tc_Si(-2)", "Sommerfeld_factor_at_300_K": 62.0}}, "agreement_between_methods": {"the_level_lies": {"in the gap's upper half": "HSE06, DD-r²SCAN, HISS and r²SCAN"}, "the_lower_barrier_on_the_curves_is": {"the electron's": "HSE06, DD-r²SCAN, HISS and r²SCAN"}, "the_electron's_capture_is": {"inverted": "HSE06, DD-r²SCAN, HISS and r²SCAN"}, "the_hole's_capture_is": {"inverted": "HSE06, DD-r²SCAN, HISS and r²SCAN"}, "range_of_λ_among_the_hybrids_as_percent_of_its_mean": 2}, "atoms_in_HSE06": {"orbital_that_takes_the_carrier": "By Löwdin's projections at x = 0.5 and one k-point, which can make like atoms differ, it has 72% on Tc1 (mostly d), and 1% on the half of the atoms that is furthest from the defect.", "bonds_and_near_distances_that_change_most_Å_from_-2_to_-3": ["Si1–Tc1 2.461 → 2.340", "Si2–Tc1 2.414 → 2.313", "N2–Tc1 2.111 → 2.195", "N3–Tc1 2.146 → 2.224", "Si2–N5 1.773 → 1.814", "Si1–N6 1.797 → 1.821"], "columns": "atom | place at x = 0, in Å from the defect's middle | move to x = 1, in Å | moments at x = 0 and 1, in μB | Bader charges likewise", "nearest_atoms": ["Tc1 | 0.33 -0.31 0.52 | 0.10 0.01 -0.11 | 0.82 0.00 | 1.18 0.86", "N1 | -1.10 0.20 -0.06 | 0.08 0.01 -0.09 | -0.09 0.00 | -0.76 -0.86", "Si1 | 0.76 -0.91 -1.82 | 0.00 -0.03 0.01 | 0.01 0.00 | 2.34 2.28", "Si2 | 0.66 1.90 -0.39 | 0.00 -0.02 0.06 | 0.04 0.00 | 2.41 2.31", "N2 | 0.74 0.24 2.52 | -0.01 -0.02 0.01 | 0.04 0.00 | -2.20 -2.25", "N3 | -0.61 -2.19 0.96 | -0.01 0.01 0.04 | 0.03 0.00 | -2.22 -2.26", "N4 | -0.18 2.53 1.05 | -0.01 0.09 0.03 | 0.05 0.00 | -2.37 -2.39", "N5 | -0.22 2.32 -1.88 | 0.01 0.02 0.02 | 0.00 0.00 | -2.39 -2.38", "N6 | 0.73 0.08 -3.33 | 0.00 -0.01 -0.01 | 0.00 0.00 | -2.39 -2.39"]}, "curves_in_HSE06": {"columns": "x | Q in u½Å | the cell's energy in eV above its own minimum, of Tc_Si(-2) | of Tc_Si(-3). Brackets mark a point that the curve leaves out, as one charge's electrons are changing their state there or before it, and a dash one that wasn't obtained.", "points": ["-2.35 | -4.24 | 2.572 | (5.031)", "-1.68 | -3.03 | 1.380 | 3.466", "-1.07 | -1.94 | 0.588 | 2.212", "-0.51 | -0.92 | 0.135 | 1.230", "0.00 | 0.00 | 0.000 | 0.563", "0.25 | 0.45 | 0.034 | 0.322", "0.50 | 0.90 | 0.136 | 0.145", "0.75 | 1.36 | 0.308 | 0.037", "1.00 | 1.81 | 0.549 | 0.000", "1.49 | 2.69 | 1.201 | 0.146", "1.99 | 3.59 | (2.012) | 0.606", "2.49 | 4.51 | – | 1.404", "3.02 | 5.46 | – | 2.601"]}, "host_crystal": {"primitive_cell_Å": ["0.0000 0.0000 -2.9061", "3.8027 -6.5865 0.0000", "-7.6055 0.0000 0.0000"], "supercell_matrix": [[0, 2, 1], [0, 1, -1], [-4, -1, 0]], "nearest_image_Å": 13.2, "means_over_directions_in_r²SCAN": {"optical_permittivity": 4.02, "static_permittivity": 7.75, "mean_longitudinal_optical_phonon_meV": 130}, "masses_of_one_band_and_valley_in_HSE06": {"electron": {"density_of_states": 0.71, "harmonic_mean": 0.47}, "hole": {"density_of_states": 1.0, "harmonic_mean": 0.96}}}, "notes_on_the_results": {"notes_with_values_in_HSE06_unless_they_name_another_method": ["This Tc_Si(-2) lies 1.86 eV above the lowest that was found at that charge, and so is metastable. The level between the two charges' lowest states is at 5.24 eV from the valence band's edge.", "Tc_Si(-3) is never the lowest charge (a negative U), by at least 0.32 eV: -2 and -5 are equal at 4.92 eV from the valence band's edge."]}, "run_times": ["HSE06 relaxation and search for lower electronic states in our DFT code, 4 runs (168 atoms): 25 to 46 s each on one H100.", "HSE06 in our DFT code: both charges' relaxations, the points of both curves, and the searches for lower electronic states (168 atoms): 138 s on one H100.", "HSE06 relaxation of the perfect supercell, and band edges in the primitive cell, in our DFT code (168 atoms): 27 s on one H200.", "HSE06 electron–phonon couplings with the band edges in our DFT code (168 atoms): 106 s on one H100.", "DD-r²SCAN in our DFT code: both charges' relaxations, the points of both curves, and the searches for lower electronic states (168 atoms): 174 s on one H100.", "DD-r²SCAN relaxation of the perfect supercell, and band edges in the primitive cell, in our DFT code (168 atoms): 17 s on one H200.", "HISS in our DFT code: both charges' relaxations, the points of both curves, and the searches for lower electronic states (168 atoms): 191 s on one H100.", "HISS relaxation of the perfect supercell, and band edges in the primitive cell, in our DFT code (168 atoms): 37 s on one H200.", "r²SCAN in our DFT code: both charges' relaxations, the points of both curves, and the searches for lower electronic states (168 atoms): 325 s on 32 vCPUs (AMD EPYC).", "r²SCAN relaxation of the perfect supercell, and band edges in the primitive cell, in our DFT code (168 atoms): 12 s on 32 vCPUs (AMD EPYC)."]}